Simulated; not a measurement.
{"formula": "ThNiAl", "space_group": "P-62m", "property": "electric field gradients and quadrupole couplings", "method": {"name": "r²SCAN", "program": "our DFT code", "known_error": "In our tests on 74 crystals, 83 quadrupole couplings of various elements lay typically 10% from the measured ones, and within 25% four times in five, though small ones can be far off."}, "notes": ["The gradients are for atoms at rest. Vzz is the tensor's principal value of largest size. A coupling is the size of eQVzz/h, for the isotope's tabulated quadrupole moment Q (Stone, IAEA, INDC(NDS)-0833, 2021). A site's number counts its element's sites in the structure's order.", "Spin–orbit coupling is left out, which can move the gradients at and beside Th. In our tests it moved some heavy elements' by next to nothing, and Bi's in Bi₂Se₃ by over half.", "We haven't compared a gradient at Th with measurement, so the known error doesn't cover it."], "caution": "Some of these results are doubtful; see the notes after them.", "structure": {"cell": {"a": 7.025, "c": 4.07}, "sites": [["Th", "3f", 0.4235, 0, 0], ["Ni", "1a", 0, 0, 0], ["Ni", "2d", "1/3", "2/3", 0.5], ["Al", "3g", 0.7728, 0, 0.5]], "relaxed_in": "r²SCAN", "starting_structure": "a calculated one from the Materials Project"}, "values": {"sites": {"Th": {"Vzz_1e21_V_per_m2": 31.4, "asymmetry": 0.93, "isotope": "229Th", "quadrupole_coupling_size_MHz": 2358, "highest_NQR_line_MHz": 631}, "Ni1": {"Vzz_1e21_V_per_m2": -0.27, "asymmetry": 0.0, "isotope": "61Ni", "quadrupole_coupling_size_MHz": 1.06, "highest_NQR_line_MHz": 0.53}, "Ni2": {"Vzz_1e21_V_per_m2": 8.11, "asymmetry": 0.0, "isotope": "61Ni", "quadrupole_coupling_size_MHz": 31.8, "highest_NQR_line_MHz": 15.9}, "Al": {"Vzz_1e21_V_per_m2": 0.61, "asymmetry": 0.96, "Vzz_axis": "at right angles to c", "isotope": "27Al", "quadrupole_coupling_size_MHz": 2.18, "highest_NQR_line_MHz": 0.579}}}, "ground_state": {"method": "r²SCAN", "program": "our DFT code", "energy_above_hull_meV_per_atom": 0, "magnetic_order": "none"}, "notes_on_the_results": {"notes": ["By Löwdin's projections, Al's p orbital along the axis of Vzz holds 0.76 electrons, and the two across it 0.82 each on average. These counts move charge from anions to cations, so they compare only between sites with like neighbours, and to about 0.03 electron. In our tests an imbalance of under 0.2 electron followed the gradient poorly.", "The gradient at Ni1 and Ni2 is less sure than the known error says. In our repeats of gradients over 0.3 × 10²¹ V/m² that passed our other checks, our DFT code's and VASP's sizes differed by over a quarter at 17 of 48 sites of Ni and 12 of 44 of Ir, against 4% of all others.", "At Th, Ni1 and Ni2, a coarser mesh of k-points may change the gradient by up to a quarter, or by 0.04 × 10²¹ V/m² where it is small.", "Where the asymmetry is near 1, Vzz's sign and axis say little."]}, "run_times": {"this_property": ["Our DFT code, r²SCAN single point with electric field gradients (9 atoms, 2,880 k-points): 20 s on 16 vCPUs (AMD EPYC).", "Our DFT code, r²SCAN single point with electric field gradients (9 atoms, 1,296 k-points): 38 s on 4 vCPUs (AMD EPYC).", "Our DFT code, r²SCAN single point (9 atoms, 588 k-points): 56 s on 4 vCPUs (Intel Xeon).", "Together these used 12 vCPU-minutes."]}}